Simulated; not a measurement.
{"formula": "MgMn2Pt3", "space_group": "P4/mmm", "property": "electric field gradients and quadrupole couplings", "method": {"name": "r²SCAN", "program": "dft", "known_error": "These runs use the DFT code's usual PAW data, as the ground state did."}, "notes": ["The gradients are for atoms at rest. Vzz is the tensor's principal value of largest size. A coupling is the size of eQVzz/h, for the isotope's tabulated quadrupole moment Q (Stone, IAEA, INDC(NDS)-0833, 2021). A site's number counts its element's sites in the structure's order.", "Spin–orbit coupling is left out, which can move the gradients at and beside Pt. In our tests it moved some heavy elements' by next to nothing, and Bi's in Bi₂Se₃ by over half.", "The gradients are those of the magnetic state, whose order, uneven filling of the orbitals or slight distortion can give a site a gradient or an asymmetry that the structure's symmetry forbids. Where it makes a site's atoms differ, the largest is given. An NQR line leaves out the hyperfine field of that order, which would split it.", "The remaining notes are on the crystal's structure and ground state.", "r²SCAN can give a metal moments that are too large, or that the real one lacks, and can choose the wrong order.", "r²SCAN's large moments on Mn made several metals' volumes over 5% too large in our tests."], "caution": "Some of these results are doubtful; see the notes after them.", "structure": {"cell": {"a": 2.88, "c": 10.839}, "sites": [["Mg", "1a", 0, 0, 0], ["Mn", "2g", 0, 0, 0.3334], ["Pt", "1d", 0.5, 0.5, 0.5], ["Pt", "2h", 0.5, 0.5, 0.1703]], "relaxed_in": "r²SCAN", "starting_structure": "a calculated one from the Alexandria database"}, "values": {"sites": {"Mg": {"Vzz_1e21_V_per_m2": -0.69, "asymmetry": 0.0, "isotope": "25Mg", "quadrupole_coupling_size_MHz": 3.32, "highest_NQR_line_MHz": 0.997}, "Mn": {"Vzz_1e21_V_per_m2": -2.24, "asymmetry": 0.0, "isotope": "55Mn", "quadrupole_coupling_size_MHz": 17.9, "highest_NQR_line_MHz": 5.37}, "Pt1": {"Vzz_1e21_V_per_m2": 13.2, "asymmetry": 0.0, "Vzz_axis": "along c"}, "Pt2": {"Vzz_1e21_V_per_m2": 21.2, "asymmetry": 0.0, "Vzz_axis": "along c"}}}, "ground_state": {"method": "r²SCAN", "program": "dft", "energy_above_hull_meV_per_atom": 18, "magnetic_order": "antiferromagnetic"}, "notes_on_the_results": {"notes": ["By Löwdin's projections in the DFT code, Pt1's d orbitals hold 9.16 electrons, and dxy + dx²−y² − (dxz + dyz)/2 − dz² is −0.05, with z along the axis of Vzz; Pt2's d orbitals hold 9.26 electrons, and dxy + dx²−y² − (dxz + dyz)/2 − dz² is −0.06, with z along the axis of Vzz. These counts move charge from anions to cations, so they compare only between sites with like neighbours, and to about 0.03 electron. A positive imbalance makes Vzz more positive, but uneven p orbitals, which aren't counted, often outweigh it.", "The gradient at Pt1 and Pt2 is what is left of large parts that cancel.", "At Mg and Mn, a coarser mesh of k-points may change the gradient by up to a quarter, or by 0.04 × 10²¹ V/m² where it is small.", "We haven't compared a gradient at Pt1 and Pt2 with measurement, so the known error doesn't cover it."]}, "run_times": {"this_property": ["r²SCAN single point with electric field gradients (12 atoms, 968 k-points, spin-polarised): 5.8 min on 4 vCPUs (Intel Xeon).", "r²SCAN single point with electric field gradients on a coarser k-mesh as a check (12 atoms, 486 k-points, spin-polarised): 65 s on 4 vCPUs (Intel Xeon).", "r²SCAN single point (12 atoms, 486 k-points, spin-polarised): 27 s on 16 vCPUs (Intel Xeon).", "Together these used 35 vCPU-minutes."]}}